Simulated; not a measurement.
{"material": "Au₂Ga on Cd₂SeTe(001)", "family": "metallic compounds on III–V and II–VI semiconductors", "design": {"semiconductor": "Cd2SeTe", "face": "(001)", "contact": "Au2Ga"}, "name": "Au₂Ga on Cd₂SeTe(001)", "semiconductor": "Cd2SeTe", "semiconductor_face": "(001)", "contact": "Au2Ga", "contact_structure": "relaxed from COD 1510410", "contact_space_group": "Cmc2_1", "spin": "none, so any magnetic order is left out", "terminating_element": null, "segregated_element": null, "method": "Periodic cells of alternating semiconductor and contact, each with two interfaces and its own orientation of the contact, which takes the strain. The learned potential PET-MAD chose each cell's endings and arrangement. Our DFT code then relaxed all but the semiconductor's middle in r²SCAN (PAW, 480 eV). A barrier joins r²SCAN's Fermi level to the bulk's HSE06 band edges through the electrostatic potential in that middle, with spin–orbit coupling in the valence edge. It and the interface energy are means of the cell's two interfaces. The interface energy is against the bulk semiconductor and the strained contact, whose strain energy is the learned potential's, at the chemical potentials given, which are in the middle of any range that is left free, and against the pure element for any added atoms. That with no reservoir has each cell at the potentials that favour it least, of those that the two crystals allow with the difference between the two mixed elements held as given. A relaxation has settled once its forces are under 0.12 eV/Å and the next step promises under 0.03 eV, or once they are under 0.35 eV/Å and two steps have gained under 0.03 eV.", "check_against_measurements": {"summary": "This method failed its comparison with measurements on such contacts. Against 47 published barriers of cleanly laid contacts on III–V crystals, nearly all pure metals and two on an antimony-covered face, it was 0.30 eV off (root mean square), and 0.19 eV too low on average. The difference between two contacts on one crystal was 0.22 eV off, which is worse than the 0.17 eV of predicting none, though the difference between two semiconductors under one metal did beat that. These compounds, the ordered alloys and interface energies are unchecked. So these values are this method's, and aren't known to be a real contact's.", "properties": {}}, "notes": ["with one cell, the barrier is that of the arrangement found, and another search could give a different one", "every interface is clean and at 0 K; the search lets the outer 3 to 4 Å of each crystal mix, which for a reactive metal can take up most or all of the contact, as that may be only 11 Å thick", "the search is short and can miss the lowest arrangement, and the barriers have no image lowering or band bending", "the k-mesh is shifted to leave out the zone's centre, so states at a band's very edge aren't sampled; a negative barrier means that the Fermi level lies in the band, and its size is rough", "VASP supplied the band edges' small steps from the k-mesh to the true extrema, and the spin–orbit shift", "the two mixed elements' chemical potentials differ as the energies of formation of CdSe and CdTe do, or as nearly as the contact allows", "Cd₂SeTe is an ordered crystal, which stands for the alloy with equal parts", "a parent compound's calculated gap is 0.2 to 0.4 eV too narrow, so this crystal's is probably narrower than the real alloy's", "the comparison with measurements above has no II–VI crystal; in a separate one, electron barriers on ZnS, ZnTe and CdTe were nearly 0.4 eV too low"], "caution": "Some of these results are doubtful; see the notes after them.", "electron_barrier_eV": 0.24, "hole_barrier_eV": 0.86, "hse06_band_gap_eV": 1.1, "interface_energy_J_per_m2": 0.52, "interface_energy_with_no_reservoir_J_per_m2": 0.81, "values_are": "means over the cells", "cells_without_a_result": 0, "barrier_standard_error_eV": 0.14, "barrier_standard_error_is": "from the 0.14 eV by which such a contact's cells usually scatter", "chemical_potentials_against_the_elements_eV": {"Cd": -0.55, "Se": -0.95, "Te": -0.55, "Au": -0.1, "Ga": -0.21}, "cells": [{"contact_face": "(010)", "contact_strains_percent": [5.7, 3.6], "area_angstrom2": 101.3, "formula": "Au71Cd40Ga40Se20Te25", "electron_barrier_eV": 0.24, "hole_barrier_eV": 0.86, "interface_energy_J_per_m2": 0.52, "k_mesh": [4, 4, 1], "largest_force_eV_per_angstrom": 0.057, "relaxation_settled": true, "thickest_mixed_layer_angstrom": 0.0, "contact_atoms": 111, "contact_atoms_over_3.6_angstrom_from_the_semiconductors": 96, "structure_from_the_learned_potential": {"lattice_angstrom": [[-9.0, 4.501, 0.0], [-4.5, -9.002, 0.0], [1.945, 4.136, 47.935]], "species": ["Au", "Au", "Au", "Au", "Au", "Ga", "Ga", "Au", "Ga", "Ga", "Ga", "Au", "Ga", "Au", "Ga", "Au", "Au", "Au", "Au", "Ga", "Te", "Te", "Te", "Te", "Te", "Cd", "Cd", "Cd", "Cd", "Cd", "Se", "Se", "Se", "Se", "Se", "Cd", "Cd", "Cd", "Cd", "Cd", "Te", "Te", "Te", "Te", "Te", "Cd", "Cd", "Cd", "Cd", "Cd", "Se", "Se", "Se", "Se", "Se", "Cd", "Cd", "Cd", "Cd", "Cd", "Te", "Te", "Te", "Te", "Te", "Cd", "Cd", "Cd", "Cd", "Cd", "Se", "Se", "Se", "Se", "Se", "Cd", "Cd", "Cd", "Cd", "Cd", "Te", "Te", "Te", "Te", "Te", "Cd", "Cd", "Cd", "Cd", "Cd", "Se", "Se", "Se", "Se", "Se", "Cd", "Cd", "Cd", "Cd", "Cd", "Te", "Te", "Te", "Te", "Te", "Ga", "Au", "Au", "Au", "Ga", "Ga", "Au", "Au", "Ga", "Ga", "Au", "Ga", "Ga", "Au", "Ga", "Au", "Au", "Au", "Au", "Au", "Au", "Au", "Au", "Au", "Au", "Au", "Au", "Ga", "Ga", "Ga", "Ga", "Ga", "Ga", "Ga", "Ga", "Au", "Au", "Au", "Au", "Au", "Au", "Au", "Au", "Au", "Au", "Au", "Au", "Ga", "Ga", "Ga", "Ga", "Au", "Au", "Au", "Au", "Au", "Au", "Au", "Au", "Ga", "Ga", "Ga", "Ga", "Au", "Au", "Au", "Au", "Au", "Au", "Au", "Au", "Au", "Au", "Au", "Au", "Ga", "Ga", "Ga", "Ga", "Ga", "Ga", "Ga", "Ga", "Au", "Au", "Au", "Au", "Au", "Au", "Au", "Au"], "cartesian_positions_angstrom": [[-3.259, -1.576, -15.769], [-8.168, 4.172, -15.718], [-6.137, -2.415, -15.696], [-9.724, -3.579, -15.448], [-6.871, -6.656, -14.735], [-4.188, -6.923, -14.636], [-9.733, -1.071, -14.608], [-7.19, -0.161, -14.478], [-4.869, 1.279, -14.286], [-8.734, 1.941, -14.373], [-7.666, -4.332, -14.189], [-2.112, -3.519, -14.014], [-4.612, -3.663, -14.01], [-1.324, -0.258, -14.095], [-11.126, -4.545, -13.542], [-11.367, -2.034, -12.824], [-6.811, 2.073, -12.663], [-6.547, -2.823, -12.573], [-2.937, 0.95, -12.361], [-2.275, -1.7, -12.209], [-8.964, -2.222, -11.218], [-4.648, -6.767, -11.171], [-4.716, 2.248, -10.858], [-8.997, 2.28, -10.857], [-4.525, -2.177, -10.809], [-4.472, -4.649, -9.344], [-4.422, -8.832, -9.298], [-9.04, -0.11, -9.328], [-8.963, -4.334, -9.329], [-4.549, 0.077, -9.083], [-11.2, -4.483, -7.815], [-11.256, -0.022, -7.821], [-6.736, -4.494, -7.839], [-6.85, -0.01, -7.761], [-2.207, 0.011, -7.804], [-6.75, 2.25, -6.324], [-11.251, -2.25, -6.324], [-6.75, -6.751, -6.324], [-6.75, -2.25, -6.324], [-2.25, -2.25, -6.324], [-4.5, 2.25, -4.631], [-9.0, -2.25, -4.631], [-4.5, -6.751, -4.631], [-4.5, -2.25, -4.631], [-9.0, 2.25, -4.631], [-9.0, -4.501, -2.94], [-9.0, 0.0, -2.94], [-4.5, -4.501, -2.94], [-4.5, 0.0, -2.94], [0.0, 0.0, -2.94], [-11.251, -4.501, -1.47], [-11.251, 0.0, -1.47], [-6.75, -4.501, -1.47], [-6.75, 0.0, -1.47], [-2.25, 0.0, -1.47], [-6.75, 2.25, 0.0], [-11.251, -2.25, 0.0], [-6.75, -6.751, 0.0], [-6.75, -2.25, 0.0], [-2.25, -2.25, 0.0], [-4.5, 2.25, 1.693], [-9.0, -2.25, 1.693], [-4.5, -6.751, 1.693], [-4.5, -2.25, 1.693], [-9.0, 2.25, 1.693], [-9.0, -4.501, 3.384], [-9.0, 0.0, 3.384], [-4.5, -4.501, 3.384], [-4.5, 0.0, 3.384], [0.0, 0.0, 3.384], [-11.251, -4.501, 4.854], [-11.251, 0.0, 4.854], [-6.75, -4.501, 4.854], [-6.75, 0.0, 4.854], [-2.25, 0.0, 4.854], [-6.75, 2.25, 6.324], [-11.251, -2.25, 6.324], [-6.75, -6.751, 6.324], [-6.75, -2.25, 6.324], [-2.25, -2.25, 6.324], [-4.503, 2.223, 8.015], [-9.003, -2.264, 8.021], [-4.497, -6.725, 8.016], [-4.497, -2.259, 8.033], [-9.005, 2.226, 8.022], [-13.512, -4.494, 9.66], [-9.006, -4.529, 9.69], [-4.517, -0.013, 9.726], [-9.024, -0.024, 9.717], [-4.438, -4.497, 9.74], [-6.743, -4.499, 11.156], [-2.241, 0.052, 11.171], [-11.274, -4.57, 11.152], [-6.775, -0.02, 11.205], [-11.222, -0.03, 11.267], [-2.156, -2.177, 12.638], [-6.76, -6.708, 12.659], [-11.239, -2.368, 12.65], [-6.809, -2.277, 12.649], [-6.883, 2.217, 12.683], [-4.479, -2.241, 14.257], [-9.06, -6.67, 14.315], [-4.488, -6.754, 14.392], [-9.01, -2.353, 14.439], [-9.041, 2.207, 14.504], [-3.478, -4.466, 15.671], [-4.384, 0.061, 15.807], [-9.83, -0.122, 15.942], [-13.343, -4.471, 16.09], [-8.536, -4.525, 16.093], [-6.853, 3.288, 17.275], [-6.415, -5.51, 17.138], [-2.336, -0.833, 17.53], [-1.551, -3.194, 17.898], [-4.818, -1.602, 17.708], [-11.091, -1.654, 17.954], [-3.4, 1.544, 17.737], [-8.092, -0.6, 17.769], [-6.09, 0.988, 17.995], [-4.508, -7.185, 17.93], [-4.191, -4.069, 18.107], [-7.005, -2.897, 18.09], [-9.706, -4.066, 18.314], [-8.922, 3.717, 18.863], [-5.73, -5.778, 19.901], [-9.032, -6.526, 19.876], [-8.224, 1.076, 19.879], [-2.144, -4.222, 20.209], [-2.332, 0.452, 20.149], [-5.267, -0.712, 20.108], [-8.925, -1.799, 20.05], [-12.072, -2.921, 20.201], [-1.172, -1.916, 20.926], [-4.535, -3.217, 20.649], [-7.953, -4.232, 20.529], [-11.396, -5.482, 20.6], [-5.183, -7.178, 21.984], [-4.102, 0.872, 22.047], [-7.442, -0.446, 21.893], [-10.847, -1.502, 22.17], [-8.068, 2.101, 22.584], [-2.743, -3.457, 22.852], [-6.054, -4.528, 22.405], [-9.446, -5.652, 22.522], [-1.839, -0.434, 22.874], [-5.143, -1.619, 22.703], [-8.547, -2.799, 22.704], [-11.921, -3.939, 22.826], [-7.034, -6.876, 24.04], [-5.857, 0.9, 24.081], [-9.279, -0.222, 24.003], [-3.963, -5.959, 24.047], [-1.048, -2.23, 24.612], [-4.763, -3.455, 24.584], [-7.951, -4.49, 24.585], [-11.184, -5.64, 24.618], [-4.78, -8.657, 25.157], [-3.682, -0.737, 25.032], [-6.896, -1.831, 24.938], [-10.264, -2.889, 25.051], [-9.098, -6.274, 26.198], [-7.993, 1.508, 26.092], [-2.525, -4.066, 25.916], [-5.804, -5.323, 26.224], [-7.017, -7.9, 26.596], [-5.644, -0.048, 26.597], [-8.868, -1.075, 26.505], [-3.377, -6.783, 26.467], [-1.819, -1.423, 27.078], [-4.862, -2.627, 27.133], [-7.905, -3.525, 27.102], [-11.568, -4.762, 27.042], [-7.358, -6.052, 28.559], [-6.189, 1.746, 28.406], [-9.772, 0.641, 28.238], [-3.807, -5.105, 28.357], [-3.963, -0.325, 28.823], [-6.978, -1.152, 28.663], [-10.34, -2.372, 28.286], [-4.954, -8.027, 28.341], [-2.992, -2.673, 29.326], [-6.274, -3.677, 29.309], [-9.643, -4.862, 29.053], [-8.571, 2.966, 28.898], [-6.814, -7.872, 30.278], [-5.783, 0.29, 30.622], [-9.124, -0.939, 30.226], [-3.624, -6.71, 30.427], [-9.892, 1.714, 30.925], [-4.351, -4.232, 30.985], [-7.8, -4.735, 31.234], [-6.608, 2.832, 30.999], [-3.172, -0.969, 31.624], [-7.025, -2.017, 31.379], [-10.334, -3.276, 31.014], [-4.547, -9.067, 31.064]]}, "structure_relaxed_in_r2scan": {"lattice_angstrom": [[-9.0, 4.501, 0.0], [-4.5, -9.002, 0.0], [1.97, 4.198, 47.995]], "species": ["Au", "Au", "Au", "Au", "Au", "Ga", "Ga", "Au", "Ga", "Ga", "Ga", "Au", "Ga", "Au", "Ga", "Au", "Au", "Au", "Au", "Ga", "Te", "Te", "Te", "Te", "Te", "Cd", "Cd", "Cd", "Cd", "Cd", "Se", "Se", "Se", "Se", "Se", "Cd", "Cd", "Cd", "Cd", "Cd", "Te", "Te", "Te", "Te", "Te", "Cd", "Cd", "Cd", "Cd", "Cd", "Se", "Se", "Se", "Se", "Se", "Cd", "Cd", "Cd", "Cd", "Cd", "Te", "Te", "Te", "Te", "Te", "Cd", "Cd", "Cd", "Cd", "Cd", "Se", "Se", "Se", "Se", "Se", "Cd", "Cd", "Cd", "Cd", "Cd", "Te", "Te", "Te", "Te", "Te", "Cd", "Cd", "Cd", "Cd", "Cd", "Se", "Se", "Se", "Se", "Se", "Cd", "Cd", "Cd", "Cd", "Cd", "Te", "Te", "Te", "Te", "Te", "Ga", "Au", "Au", "Au", "Ga", "Ga", "Au", "Au", "Ga", "Ga", "Au", "Ga", "Ga", "Au", "Ga", "Au", "Au", "Au", "Au", "Au", "Au", "Au", "Au", "Au", "Au", "Au", "Au", "Ga", "Ga", "Ga", "Ga", "Ga", "Ga", "Ga", "Ga", "Au", "Au", "Au", "Au", "Au", "Au", "Au", "Au", "Au", "Au", "Au", "Au", "Ga", "Ga", "Ga", "Ga", "Au", "Au", "Au", "Au", "Au", "Au", "Au", "Au", "Ga", "Ga", "Ga", "Ga", "Au", "Au", "Au", "Au", "Au", "Au", "Au", "Au", "Au", "Au", "Au", "Au", "Ga", "Ga", "Ga", "Ga", "Ga", "Ga", "Ga", "Ga", "Au", "Au", "Au", "Au", "Au", "Au", "Au", "Au"], "cartesian_positions_angstrom": [[-3.313, -1.52, -15.755], [-8.179, 4.095, -15.755], [-6.101, -2.442, -15.774], [-9.67, -3.62, -15.428], [-6.944, -6.648, -14.796], [-4.247, -6.99, -14.65], [-9.771, -1.05, -14.579], [-7.183, -0.233, -14.461], [-4.826, 1.214, -14.341], [-8.732, 1.886, -14.383], [-7.662, -4.331, -14.069], [-2.121, -3.45, -14.009], [-4.621, -3.563, -14.003], [-1.304, -0.267, -14.104], [-11.138, -4.605, -13.6], [-11.402, -2.101, -12.846], [-6.792, 2.018, -12.692], [-6.575, -2.634, -12.594], [-2.861, 0.99, -12.336], [-2.328, -1.615, -12.177], [-8.996, -2.209, -11.188], [-4.64, -6.762, -11.14], [-4.699, 2.227, -10.852], [-9.011, 2.281, -10.879], [-4.542, -2.194, -10.768], [-4.464, -4.653, -9.3], [-4.394, -8.856, -9.286], [-9.042, -0.094, -9.314], [-8.95, -4.351, -9.33], [-4.54, 0.076, -9.052], [-11.183, -4.484, -7.8], [-11.25, -0.016, -7.798], [-6.735, -4.496, -7.82], [-6.848, -0.007, -7.749], [-2.188, 0.01, -7.792], [-6.75, 2.25, -6.324], [-11.251, -2.25, -6.324], [-6.75, -6.751, -6.324], [-6.75, -2.25, -6.324], [-2.25, -2.25, -6.324], [-4.5, 2.25, -4.631], [-9.0, -2.25, -4.631], [-4.5, -6.751, -4.631], [-4.5, -2.25, -4.631], [-9.0, 2.25, -4.631], [-9.0, -4.501, -2.94], [-9.0, 0.0, -2.94], [-4.5, -4.501, -2.94], [-4.5, 0.0, -2.94], [0.0, 0.0, -2.94], [-11.251, -4.501, -1.47], [-11.251, 0.0, -1.47], [-6.75, -4.501, -1.47], [-6.75, 0.0, -1.47], [-2.25, 0.0, -1.47], [-6.75, 2.25, 0.0], [-11.251, -2.25, 0.0], [-6.75, -6.751, 0.0], [-6.75, -2.25, 0.0], [-2.25, -2.25, 0.0], [-4.5, 2.25, 1.693], [-9.0, -2.25, 1.693], [-4.5, -6.751, 1.693], [-4.5, -2.25, 1.693], [-9.0, 2.25, 1.693], [-9.0, -4.501, 3.384], [-9.0, 0.0, 3.384], [-4.5, -4.501, 3.384], [-4.5, 0.0, 3.384], [0.0, 0.0, 3.384], [-11.251, -4.501, 4.854], [-11.251, 0.0, 4.854], [-6.75, -4.501, 4.854], [-6.75, 0.0, 4.854], [-2.25, 0.0, 4.854], [-6.75, 2.25, 6.324], [-11.251, -2.25, 6.324], [-6.75, -6.751, 6.324], [-6.75, -2.25, 6.324], [-2.25, -2.25, 6.324], [-4.502, 2.229, 8.009], [-9.002, -2.254, 8.017], [-4.496, -6.721, 8.007], [-4.495, -2.254, 8.026], [-9.006, 2.228, 8.016], [-13.514, -4.489, 9.652], [-8.999, -4.52, 9.685], [-4.52, -0.008, 9.722], [-9.023, -0.016, 9.728], [-4.429, -4.493, 9.737], [-6.734, -4.498, 11.132], [-2.24, 0.067, 11.15], [-11.275, -4.56, 11.121], [-6.767, -0.014, 11.193], [-11.223, -0.027, 11.258], [-2.165, -2.158, 12.609], [-6.76, -6.701, 12.637], [-11.26, -2.376, 12.627], [-6.802, -2.28, 12.622], [-6.861, 2.231, 12.658], [-4.476, -2.232, 14.237], [-9.045, -6.642, 14.312], [-4.502, -6.739, 14.384], [-9.022, -2.407, 14.38], [-9.03, 2.218, 14.448], [-3.438, -4.469, 15.6], [-4.48, 0.058, 15.792], [-9.814, -0.161, 15.85], [-13.384, -4.464, 16.062], [-8.589, -4.526, 16.1], [-6.896, 3.301, 17.238], [-6.474, -5.56, 17.202], [-2.426, -0.909, 17.503], [-1.574, -3.25, 17.807], [-4.937, -1.6, 17.71], [-11.072, -1.622, 17.912], [-3.407, 1.475, 17.812], [-8.104, -0.585, 17.707], [-6.079, 1.014, 17.976], [-4.514, -7.171, 17.924], [-4.202, -4.041, 18.024], [-7.1, -2.937, 17.932], [-9.767, -4.094, 18.362], [-8.993, 3.718, 18.812], [-5.714, -5.655, 19.967], [-9.081, -6.557, 19.957], [-8.162, 1.109, 19.842], [-2.127, -4.272, 20.171], [-2.35, 0.495, 20.146], [-5.178, -0.674, 20.129], [-8.868, -1.762, 19.995], [-12.106, -2.852, 20.15], [-1.178, -1.932, 20.876], [-4.51, -3.208, 20.666], [-7.925, -4.246, 20.5], [-11.43, -5.417, 20.519], [-5.152, -7.2, 21.94], [-4.086, 0.903, 22.16], [-7.407, -0.444, 21.826], [-10.816, -1.466, 22.184], [-8.082, 2.146, 22.538], [-2.66, -3.462, 22.833], [-6.023, -4.477, 22.536], [-9.464, -5.659, 22.616], [-1.844, -0.47, 22.845], [-5.114, -1.62, 22.727], [-8.543, -2.814, 22.636], [-11.857, -3.93, 22.737], [-6.933, -6.913, 24.049], [-5.994, 0.808, 24.108], [-9.134, -0.219, 24.001], [-3.903, -5.98, 24.037], [-1.011, -2.256, 24.617], [-4.658, -3.432, 24.631], [-7.96, -4.529, 24.565], [-11.227, -5.669, 24.636], [-4.67, -8.728, 25.07], [-3.622, -0.732, 25.06], [-6.895, -1.949, 24.967], [-10.283, -2.898, 25.001], [-9.1, -6.4, 26.176], [-7.989, 1.466, 26.21], [-2.449, -4.068, 25.972], [-5.772, -5.336, 26.23], [-6.876, -7.886, 26.6], [-5.607, -0.016, 26.591], [-8.933, -1.116, 26.49], [-3.41, -6.801, 26.484], [-1.695, -1.406, 27.098], [-4.881, -2.632, 27.157], [-8.057, -3.658, 27.053], [-11.544, -4.807, 27.061], [-7.366, -6.095, 28.578], [-6.135, 1.778, 28.521], [-9.791, 0.637, 28.322], [-3.768, -5.073, 28.405], [-3.929, -0.268, 28.747], [-7.107, -1.08, 28.505], [-10.403, -2.385, 28.316], [-4.878, -7.983, 28.437], [-2.994, -2.618, 29.395], [-6.334, -3.658, 29.2], [-9.614, -4.829, 29.133], [-8.555, 2.974, 28.956], [-6.776, -7.854, 30.345], [-5.712, 0.306, 30.669], [-9.121, -0.96, 30.266], [-3.705, -6.642, 30.538], [-9.868, 1.715, 31.003], [-4.434, -4.131, 30.994], [-7.834, -4.655, 31.22], [-6.612, 2.866, 31.115], [-3.183, -0.972, 31.6], [-6.904, -1.968, 31.224], [-10.405, -3.282, 31.059], [-4.532, -9.079, 31.144]]}}], "notes_on_the_results": {"notes": ["in cell 1 the two interfaces together are rich in the semiconductor's anions, as the search could choose among a face's endings and add atoms; a real contact with fewer to draw on could have another barrier", "the search could add or remove atoms at the chemical potentials given, as if from a reservoir, and the interface energy includes what that gained; had the two crystals been their only source, with pure elements left over or the alloy's proportions shifted, the same cells would give 0.81 J/m², or less if those elements reacted in turn", "the learned potential has this contact's own cell up to 4% from r²SCAN's, so its choice of cells, and the strain energy that the interface energy rests on, are less sure", "along (001) this ordered alloy is a stack of pure planes, and the search tried only three of each face's four endings, so which parent compound's layer meets the contact, and a surplus of up to a plane, may come from that limit or from only a slight preference"]}, "run_times": ["structure search with the learned potential PET-MAD (196 atoms): 908 s on 16 vCPUs (AMD EPYC).", "r²SCAN relaxation in our DFT code (196 atoms): 289 s on 60 vCPUs (Intel Xeon).", "r²SCAN single point in our DFT code (196 atoms): 1,786 s on 60 vCPUs (AMD EPYC)."]}